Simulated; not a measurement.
{"material": "amorphous Co₇₁B₂₄Mo₅", "nominal_atomic_percent": {"B": 24.0, "Co": 71.0, "Mo": 5.0}, "how_its_cells_were_made": "The learned potential PET-OMat-S 1.0 cooled 4 melts of about 100 atoms (starting temperature 2500 to 2700 K) at 68 to 74 K/ps, with its pressure corrected to DFT's, to 45% of their starting temperature, and then to 300 K in a few ps. VASP, in r²SCAN at one k-point, with collinear spin from a ferromagnetic start, then relaxed each glass's atoms and volume at 0 K. So fast a quench leaves more disorder than a real glass has, and the composition may really crystallise or unmix.", "cell": "Number 4 of 4. One cell's values scatter about the glass's.", "atoms_in_the_cell": {"B": 24, "Co": 72, "Mo": 5}, "structure": {"method": "A learned potential's quench, relaxed in r²SCAN by VASP.", "cubic_cell_side_angstrom": 9.957, "positions_angstrom": {"B": [[5.02, 1.3, 0.19], [0.96, 4.56, 6.64], [2.45, 3.49, 9.16], [6.24, 5.4, 3.26], [5.72, 7.23, 0.26], [1.1, 2.8, 0.19], [6.91, 5.07, 6.79], [8.63, 0.9, 0.86], [9.02, 7.47, 1.32], [1.45, 9.57, 1.25], [0.72, 1.89, 3.43], [0.95, 7.52, 4.34], [7.07, 4.24, 0.59], [3.05, 6.49, 2.02], [0.13, 5.87, 7.49], [8.72, 2.83, 7.98], [3.24, 8.35, 7.97], [4.72, 8.06, 4.18], [9.27, 4.92, 3.72], [6.75, 1.38, 5.83], [7.85, 7.43, 5.3], [3.06, 4.91, 3.02], [4.01, 2.09, 4.01], [5.95, 4.04, 8.9]], "Co": [[7.38, 8.73, 7.03], [3.92, 0.11, 4.39], [0.92, 0.13, 7.08], [2.25, 0.57, 2.95], [7.67, 7.5, 9.52], [4.43, 1.34, 2.21], [3.49, 3.87, 4.88], [8.23, 6.59, 7.2], [2.77, 7.89, 3.46], [2.04, 1.61, 8.43], [3.89, 6.49, 7.52], [3.4, 0.27, 6.89], [1.79, 9.27, 5.14], [0.8, 3.68, 4.81], [8.61, 1.58, 2.89], [7.6, 9.76, 9.25], [3.67, 8.04, 5.87], [2.03, 5.51, 8.29], [6.16, 1.82, 3.92], [3.35, 9.17, 1.38], [7.71, 8.92, 1.91], [9.43, 8.7, 8.12], [0.58, 1.39, 1.42], [9.32, 5.47, 1.32], [6.01, 6.06, 8.58], [5.88, 0.67, 7.7], [8.88, 4.29, 6.59], [4.83, 4.46, 6.91], [5.94, 4.02, 4.93], [1.71, 8.83, 9.23], [6.72, 1.25, 1.63], [2.45, 2.94, 2.83], [5.63, 9.27, 0.52], [7.43, 3.88, 2.62], [8.93, 3.12, 0.64], [7.68, 5.45, 4.8], [4.85, 5.41, 1.36], [0.15, 3.61, 2.52], [4.04, 4.73, 9.23], [4.48, 6.03, 3.98], [8.21, 2.75, 4.94], [4.87, 7.56, 2.1], [9.55, 8.45, 5.69], [5.29, 3.19, 0.78], [8.95, 7.08, 3.38], [5.62, 9.41, 5.7], [3.62, 7.2, 9.86], [3.8, 0.03, 9.15], [6.58, 7.4, 3.74], [0.03, 6.66, 9.33], [1.46, 7.61, 7.13], [2.97, 1.99, 0.6], [2.64, 3.45, 7.06], [2.24, 1.77, 5.2], [4.71, 2.03, 5.99], [4.81, 3.71, 2.94], [9.65, 9.15, 0.42], [5.89, 6.78, 6.09], [5.68, 9.51, 3.01], [1.27, 7.44, 1.38], [5.32, 8.34, 8.14], [6.8, 3.04, 7.07], [4.43, 2.43, 8.46], [0.4, 2.39, 6.8], [1.16, 5.8, 3.22], [9.91, 0.97, 5.01], [9.71, 1.37, 9.03], [0.39, 3.94, 8.67], [8.01, 4.7, 8.84], [8.35, 0.94, 7.0], [9.94, 6.08, 5.42], [7.08, 6.27, 1.55]], "Mo": [[1.98, 4.83, 0.96], [7.75, 9.68, 4.46], [2.44, 5.87, 5.5], [0.08, 9.29, 3.03], [7.08, 2.17, 9.32]]}}, "density": {"method": "The volume that VASP's r²SCAN gave after the learned potential's quench.", "known_error": "Against 31 measured amorphous metals it was 3% high on average, and its root-mean-square error in a change was 9%.", "g_per_cm3": 8.38}}